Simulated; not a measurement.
{"step": "MoF6* + H* → MoF5* + HF*", "covered_by": "H*, 6 in the cell, or 5.3 a nm²", "face": "Mo(110)", "about": "Part of a network of reactions for the thermal atomic layer deposition of Mo on itself. The slab was cut from the crystal at rev-vdW-DF2's lattice (a = 3.149 Å), and is 6.7 Å thick, with its lowest 50% of atoms held. In rev-vdW-DF2's tests of this slab with Cl, CO and an adatom, a finer k-mesh than the energies' moved an energy of adsorption by up to 0.03 eV (1.5%), a wider cell (where the site was the same) by 0.02 eV (0.8%), and more held layers by 0.02 eV (0.9%), where the percentages are of those energies' mean size. ", "method": "Plane-wave PAW DFT in our DFT code. rev-vdW-DF2 made the structures and vibrations, from starts that learned potentials proposed, and r²SCAN+rVV10, optB88-vdW and RPBE are single points on those structures. optB88-vdW is close kin to rev-vdW-DF2, so their agreement shows little. RPBE has no dispersion, so it binds large fragments too weakly, to the slab and to each other. A star marks what is adsorbed. Energies are electronic, with no zero-point energy unless they say so. PET-MAD ran with D3 dispersion. The slab is Mo64, with its lowest 32 atoms held, in a cell of 1.12 nm² by 25 Å, with a dipole correction. Its k-mesh is 2×2 shifted for structures and 3×3 for energies, which are extrapolated from a Gaussian smearing of 0.2 eV. Each energy had a search for lower electronic states. rev-vdW-DF2's also tested for a magnet, and the other methods have spin only where it found one. In a bond or a structure the slab's atoms are marked (s) and the layer's (l), and z is from the slab's highest atom under the layer alone. Atoms count as bonded within 1.22 times the sum of their covalent radii plus 0.1 Å, and hollows of different stacking aren't told apart. Wavenumbers are with the slab held still, so by the reduced mass the stretch of a bond to one of its atoms is too low, by up to about half where that atom is much the lighter. The layer is held still too, so the stretch of a heavy atom's bond to one of its light atoms can be several times too low. The layer's copies are spectators, and whatever the equation names is added to them. Every structure has that same count, which stay whole on the slab but are arranged anew, and its energy is taken against the layer alone, as its own search arranged it, which needn't be the lowest way. What is added can squeeze the spectators into the rest of a small cell, which can cost more than on a wide face at this coverage. Only a metal atom that is added, bare or in a complex, may bond to spectators, and not if one of its ligands is their like. Any other bond to one counts as another species, and so as another step. Whether such a layer would form, or last at a process's temperature, isn't tested here. Each reactant and product is at its lowest found, in a cell of its own with the whole layer. But MoF6* was sought by landing the free molecule, so a lower form may lie behind a barrier. A path may pass through such a form, and the values still count from the given one.", "the_layer_alone_in_rev-vdW-DF2": {"copies_by_their_bonds": {"H to 3 Mo": 6}}, "search": "The learned potential PET-MAD began 36 scans and 80 guesses with the bonds half made, and refined the lowest. DFT tried 1 of its lowest paths, and a lower one may exist. Moves between sites, of the spectators too, are taken to be faster than the step.", "known_errors": ["Against 15 barriers of small molecules on Ru, Rh, Ir and NiAl, derived from measurements (three are those of functionals that match molecular beams, one of them RPBE), the mean absolute error was 0.41 eV (46% of the mean size) in rev-vdW-DF2, 0.50 (55%) in r²SCAN+rVV10, 0.35 (39%) in optB88-vdW and 0.16 (18%) in RPBE. On average rev-vdW-DF2 put the 7 from the gas 0.56 eV (77%) too low, the 5 splittings on the surface 0.29 eV (31%) too low and the 3 recombinations 0.28 eV (22%) too high. In rev-vdW-DF2, 29 differences between them of over 0.2 eV (0.87 on average) were 58% off, and 86% had the right sign. So rev-vdW-DF2 missed our pass mark (0.2 eV and 25%, with differences under 50% off and 85% right in sign). RPBE met it. Trends between faces are barely tested. No measured case had a halogen, a precursor or a large ligand, or was on Mo or a silicide.", "In all 26 whole reactions that were checked against tabulated enthalpies (of metal halides, carbonyls and RuO₄), all four methods put the way from the gaseous precursor to the film too far uphill, by a mean 1.6 to 1.9 eV a molecule (47% to 57% of the mean size). Their spread doesn't show this error, and how it's shared among the steps is unknown.", "That check is of clean faces. Among spectators only two values were checked, water's binding among O on Ru and CO's barrier to burning among O on Rh (with 0.44 of a layer, against the measured 0.5), and the mean absolute error was 0.18 eV (20% of the mean size) in rev-vdW-DF2, 0.33 (37%) in r²SCAN+rVV10, 0.18 (21%) in optB88-vdW and 0.27 (30%) in RPBE. These are too few for a pass.", "A lower arrangement may exist. A fragment that is no step's reactant has seldom had such a start.", "Of 161 random states and tops on covered faces, a search twice as long from another seed found one lower by over 0.1 eV for 29 (18%), by 1.12 eV at most, and only a higher one for 25. It found one for 1 of the 2 that had none.", "In 14 random cases with no spin in the narrower cells, VASP's r²SCAN+rVV10 gave the saddles' heights over their two ends within 0.008 eV of this program's on average (1.0% of their mean size), and 0.04 eV at worst."], "outcome": "On the lowest proposed path DFT couldn't converge this step's saddle, so the barrier is only an estimate, which may be too high or too low. The top is no stationary point: DFT relaxed it with its reacting coordinates held where PET-MAD's path was highest, and with springs on any other bond within the adsorbate that was about to part. ", "in_rev-vdW-DF2": {"apart": {"MoF6*": "F to 1 Mo (×2); F to 2 Mo", "H*": "H to 3 Mo"}, "at_the_top": {"bonds_to_the_slab_Å": {"F3–Mo(s)": [2.24], "F5–Mo(s)": [2.13, 2.14], "F6–Mo(s)": [2.24, 2.31], "H8–Mo(s)": [1.87, 2.07, 2.1]}, "own_bonds_Å": {"Mo1–F2": 1.84, "Mo1–F3": 1.95, "Mo1–F4": 1.85, "Mo1–F6": 2.16, "Mo1–F7": 1.89}, "bader_charge_e": -1.91, "bader_charges_e": {"Mo1": 2.37, "F2": -0.55, "F3": -0.69, "F4": -0.59, "F5": -0.7, "F6": -0.74, "F7": -0.6, "H8": -0.42}, "work_function_eV": {"the_layer_alone": 4.86, "with_it": 5.53}, "moment_of_the_cell_μB": 1.88, "wavenumbers_cm-1": "21i 30 44 54 62 99 102 128 150 154 164 210 237 265 278 349 393 495 574 634 656 688 806 1322", "to_the_nearest_spectators_Å": ["F4–H(l) 2.73", "F4–H(l) 3.39", "F5–H(l) 3.92"], "structure_Å": "Mo1 0.00 0.00 3.43; F2 -0.30 -1.53 4.40; F3 1.52 -0.02 2.21; F4 -1.40 1.21 3.45; F5 0.96 -2.89 1.62; F6 -1.04 -1.08 1.87; F7 1.03 0.98 4.67; H8 3.45 -3.36 1.15; Mo(s) 1.42 0.18 -0.02; Mo(s) -0.47 -2.42 0.09; Mo(s) 2.28 -2.48 -0.01; Mo(s) -1.37 0.09 -0.01; Mo(s) 3.18 -5.05 -0.02; Mo(s) 4.96 -2.47 -0.01; H(l) -2.66 1.03 1.03; H(l) -0.80 3.60 1.12; H(l) 0.10 -6.68 1.10"}}, "notes": ["Past the top further bonds part, to give MoF4* + HF* + F*, so the path doesn't end at the equation's products."], "run_times": ["a search for a fragment's layers with the learned potential PET-MAD (90 atoms): 822 s on 16 vCPUs (AMD EPYC).", "anneals by molecular dynamics, and relaxations with a learned potential, and not DFT (70 atoms): 67 s on one shared H100.", "relaxations with a learned potential, and not DFT (70 atoms): 1 s on one shared H100.", "rev-vdW-DF2 relaxation of a slab in our DFT code, 4 runs (70 atoms): 33 to 42 s each on 16 vCPUs (AMD EPYC).", "rev-vdW-DF2 single point on a slab in our DFT code, with a search for lower electronic states, 4 runs (70 to 78 atoms): 22 to 469 s each on 16 vCPUs (AMD EPYC).", "a search for a fragment's poses with the learned potential PET-MAD (71 atoms): 204 s on 16 vCPUs (AMD EPYC).", "a search for a step's saddles with the learned potential PET-MAD, 2 runs (72 to 78 atoms): 1,881 to 2,025 s each on 16 vCPUs (AMD EPYC).", "a search for a fragment's poses among spectators with the learned potential PET-MAD (77 atoms): 188 s on 16 vCPUs (AMD EPYC).", "rev-vdW-DF2 search for a saddle and its ends in our DFT code, with the learned potential PET-MAD choosing the steps (78 atoms): 8,440 s on 16 vCPUs (AMD EPYC).", "r²SCAN+rVV10 single point on a slab in our DFT code, with a search for lower electronic states, 2 runs (70 to 78 atoms): 117 to 306 s each on 16 vCPUs (AMD EPYC).", "optB88-vdW single point on a slab in our DFT code, with a search for lower electronic states, 2 runs (70 to 78 atoms): 33 to 311 s each on 16 vCPUs (AMD EPYC).", "RPBE single point on a slab in our DFT code, with a search for lower electronic states, 2 runs (70 to 78 atoms): 31 to 222 s each on 16 vCPUs (AMD EPYC).", "rev-vdW-DF2 force constants of an adsorbate by finite differences in our DFT code, 2 runs (78 atoms): 543 to 548 s each on 16 vCPUs (AMD EPYC)."]}